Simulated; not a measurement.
{"formula": "C3H6O2", "space_group": "Pnma", "property": "orbital make-up of the electronic states", "method": {"name": "r²SCAN+rVV10, with Löwdin's projections of the states", "program": "our DFT code", "known_error": "In our tests on 61 crystals, our DFT code and VASP agreed within 0.05 eV on a centre and 1 point on a share nine times in ten, but another choice of orbitals often changes a share by 10 to 60% of itself, and typically moves a centre by 0.1 eV, or by 0.3 for an early metal's d and 0.7 for a metal's p."}, "notes": ["Our DFT code projects the states on free atoms' orbitals, made orthogonal by Löwdin's method, and our own script averages over energy, so counts and shares are approximate.", "A shell's centre is the mean energy of the middle 80% of its filled states, over all its element's atoms, and its marks are the means around their 10% and 90% points. Its count includes its share of the bonds, so a formally empty shell has one too.", "Energies are from the valence-band top, and states are counted down to −12 eV. A shell may have gaps between its marks, so its centre is a mean and needn't be a level. Weight in a distant band can pull a mark far out, and the centre too.", "The shares of the highest filled and the lowest empty state are means over any states that are degenerate with them. Those within 0.3 eV can differ, since a flatter band nearby can outweigh that state.", "The rest of the states lies in shells that aren't named, such as most elements' outer s, or in no orbital, as between the atoms.", "The remaining notes are on the crystal's structure and ground state.", "In a crystal of molecules, the gap in r²SCAN+rVV10 was typically 35 to 45% narrower than by G₀W₀ in our tests."], "caution": "Some of these results are doubtful; see the notes after them.", "structure": {"cell": {"a": 5.396, "b": 6.184, "c": 10.686}, "sites": [["C", "4c", 0.0681, 0.25, 0.502], ["C", "4c", 0.1646, 0.25, 0.6333], ["C", "4c", 0.2599, 0.25, 0.4009], ["H", "4c", 0.277, 0.25, 0.2196], ["H", "4c", 0.3665, 0.25, 0.6355], ["H", "8d", 0.0947, 0.107, 0.6818], ["H", "8d", 0.1206, 0.6081, 0.9159], ["O", "4c", 0.1468, 0.25, 0.283], ["O", "4c", 0.3469, 0.25, 0.0224]], "relaxed_in": "r²SCAN+rVV10", "starting_structure": "a measured one from the Crystallography Open Database"}, "values": {"filled_shells": {"C 2p": {"electrons_per_atom": 2.7, "centre_eV": -4.96, "lower_mark_eV": -8.0, "upper_mark_eV": -1.9}, "H 1s": {"electrons_per_atom": 0.7, "centre_eV": -5.2, "lower_mark_eV": -10.3, "upper_mark_eV": -1.9}, "O 2p": {"electrons_per_atom": 4.7, "centre_eV": -3.34, "lower_mark_eV": -7.4, "upper_mark_eV": -0.3}}, "shares_within_0.3_eV_of_the_valence_band_top_percent": {"O 2p": 69, "C 2p": 24, "H 1s": 3, "the rest": 3}, "shares_within_0.3_eV_of_the_conduction_band_bottom_percent": {"C 2p": 53, "O 2p": 25, "H 1s": 17, "the rest": 4}, "shares_of_the_highest_filled_state_percent": {"O 2p": 67, "C 2p": 27, "H 1s": 3, "the rest": 3}, "shares_of_the_lowest_empty_state_percent": {"C 2p": 47, "O 2p": 28, "H 1s": 20, "the rest": 5}}, "ground_state": {"method": "r²SCAN+rVV10", "program": "our DFT code", "energy_above_hull_meV_per_atom": 177, "magnetic_order": "none"}, "notes_on_the_results": {"notes": ["What a shell has below the lowest energy that is counted, as in the 2s bands of N, O and F, is left out, so its count can be short. That limit may run through a band here, so the marks and centres of H 1s may depend on it.", "The remaining notes are on the crystal's structure and ground state.", "Its volume ends 7% smaller than in the measured structure from which it began. The calculation leaves out thermal and zero-point expansion.", "Another structure of this formula, a measured one (COD 5000204) in space group P2_1/c, made of separate C₃H₆O₂ molecules whose atoms are bonded differently, lies 87 meV per atom below the crystal."]}, "run_times": {"this_property": ["Our DFT code, r²SCAN+rVV10 single point with density of states (44 atoms, 60 k-points, 594-point k-mesh for the density of states): 19 s on 16 vCPUs (AMD EPYC)."]}}